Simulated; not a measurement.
{"formula": "CrZnAl2", "space_group": "I-4m2", "property": "magnetocrystalline anisotropy and orbital moments", "method": {"name": "r²SCAN with spin–orbit coupling, in the projected form, by second variation, summed by tetrahedra", "program": "dft", "known_error": "On 20 ferromagnetic metals in our tests, given their measured structures and orders, it had the measured easy direction for 16 and the anisotropy constant within a factor of two for 10, but another order can reverse its sign. r²SCAN has no unique form for spins that can tilt. On 60 random magnets with small cells, in the DFT code but with smearing, older PAW data and coarser k-meshes, the spin–orbit part in its multicollinear form, which we trust less, differed from the projected form's by a median of 21%, and had the other sign for 6. In the projected form, second variation came within 10% of self-consistent runs for 56 of the 58 of those that had both."}, "notes": ["The anisotropy is for 0 K, and includes the dipolar energy. We haven't tested the orbital moments against measurements.", "An element's sites are numbered as they come in the structure.", "The remaining notes are on the crystal's structure and ground state.", "r²SCAN puts the magnetic metals Cr, Fe and Co too low in energy beside many of their compounds, so one that has been made can seem unstable, most of all where that element is among its competing phases.", "r²SCAN can give a metal moments that are too large, or that the real one lacks, and can choose the wrong order."], "values": {"anisotropy_constant_MJ_per_m3": -0.1, "anisotropy_energy_meV_per_magnetic_atom": -0.038, "easy_plane_at_right_angles_to": "c", "direction_is_clear_of_the_k_point_error": true, "orbital_moments_μB": {"spins along c": {"Cr": -0.01}, "spins along a": {"Cr": -0.009}}}, "structure": {"cell": {"a": 3.789, "c": 8.1}, "sites": [["Cr", "2a", 0, 0, 0], ["Zn", "2c", 0, 0.5, 0.25], ["Al", "2b", 0, 0, 0.5], ["Al", "2d", 0, 0.5, 0.75]], "relaxed_in": "r²SCAN", "starting_structure": "a calculated one from the Alexandria database"}, "ground_state": {"method": "r²SCAN", "program": "dft", "energy_above_hull_meV_per_atom": 57, "magnetic_order": "antiferromagnetic"}, "notes_on_the_results": {"notes": ["In the calculated order, spins are parallel out to 3.79 Å, and opposed in all of the Cr–Cr pairs at 4.86 Å and in none at 5.36 Å. The real crystal's pattern can be another.", "Spin–orbit coupling is added to the collinear state by second variation. In r²SCAN the spin moments within atomic spheres are Cr ±2.98, Al1 ±0.08 μB.", "The spins lie in the plane at right angles to c. Along c they cost 0.0379 meV per magnetic atom more, so K = −0.104 MJ/m³, to within about 0.004 from the k-points and how they are summed.", "In meV per magnetic atom, the energy along a less that along c is made of +0.017 from spin–orbit coupling in second variation with smearing, −0.001 from removing the smearing and −0.053 from the dipolar fields between the atoms (without a sample's shape). Half the change in each element's spin–orbit energy is Cr +0.028, Zn −0.003, Al −0.010. That splits what two elements cause together equally between them, and would add up to the first part if second order were exact.", "Orbital moments are means over a site's atoms, projected on orthogonalised (Löwdin) atomic orbitals, in second variation, and positive where parallel to the atom's spin.", "The dipolar part is summed over the spin density of the run without spin–orbit coupling. It leaves out each atom's field on itself, taking an atom to be all the points that lie nearest to it. With touching spheres as the atoms, it would be −0.052 meV per magnetic atom, in place of −0.053.", "In its projected form, r²SCAN sees the spin density only along the direction that is being tested, so a tilt of the spins away from that direction has no exchange field.", "The finest k-mesh has 3,456 points. The directions' energies are summed on it by tetrahedra, which have no smearing but converge more slowly with the k-mesh. The density, the spin and orbital moments and the elements' shares have a Gaussian smearing of 0.1 eV. The PAW data and the cutoff, of 528 eV, are the defaults of the DFT code."]}, "run_times": {"this_property": ["r²SCAN single point (8 atoms, 432 k-points, spin-polarised): 11 s on 4 vCPUs (Intel Xeon).", "NumPy and SciPy, dipolar sum over the spin density: 3 s on 4 vCPUs (Intel Xeon).", "r²SCAN single point with force-theorem magnetic anisotropy, continued from the converged state (8 atoms, 432 k-points, 3,456-point k-mesh for the non-self-consistent bands, spin-polarised): 2.3 min on 4 vCPUs (Intel Xeon).", "Together these used 10 vCPU-minutes."]}}